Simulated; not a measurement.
{"formula": "ZnZrF6", "space_group": "R-3", "property": "refractive index and optical absorption", "method": {"name": "r²SCAN by independent particles, moved to HSE06's gap, without excitons, local fields, phonons or spin–orbit coupling", "program": "dft", "known_error": "In our tests on 54 crystals with direct gaps over 1.2 eV, it missed the refractive index measured below the gap by 3% on average, while Abbe numbers were about a quarter too high, and absorption near the edge was often only half the measured."}, "notes": ["The onsets rest on HSE06's gap, which is too narrow in such halides, and leave out excitons, which lower a real edge and so take back part of that error. In our tests on five, that gap lay from 1.5 eV under the measured edge of absorption to 0.3 above it.", "Coordinates of k are in the reciprocal axes of the conventional cell.", "The remaining notes are on the crystal's structure and ground state.", "The gap of a halide in r²SCAN is typically 25 to 35% too narrow, by our tests."], "values": {"refractive_index_at_long_wavelengths": 1.47, "electronic_permittivity": 2.15, "refractive_index_at_589_nm": 1.47, "refractive_index_at_589_nm_by_polarisation": {"across c": 1.47, "along c": 1.48}, "birefringence_at_long_wavelengths": 0.003, "birefringence_at_589_nm": 0.003, "abbe_number": 81, "onset_of_direct_absorption_at_1_per_μm_eV": 8.66, "onset_above_band_gap_eV": 0.16, "onset_of_direct_absorption_at_10_per_μm_eV": 8.68, "direct_absorption_at_589_nm_per_μm": 0, "efficiency_of_an_ideal_solar_cell_0.5_μm_thick_by_direct_absorption_percent": 0.0}, "structure": {"cell": {"a": 5.379, "c": 14.042}, "sites": [["Zn", "3a", 0, 0, 0], ["Zr", "3b", 0, 0, 0.5], ["F", "18f", 0.0004, 0.4009, 0.7503]], "relaxed_in": "r²SCAN", "starting_structure": "a calculated one from the Open Quantum Materials Database"}, "ground_state": {"method": "r²SCAN", "program": "dft", "energy_above_hull_meV_per_atom": 15, "magnetic_order": "none"}, "notes_on_the_results": {"notes": ["Every transition is moved up by 1.89 eV, which makes the least direct gap 8.66 eV, as in HSE06. The band gap in HSE06 is 8.50 eV, and without phonons nothing is absorbed between the two.", "The transition across r²SCAN's least direct gap, at the zone-boundary point k = (0.5, 0, 0.5), is weak: its Kane energy 2|p|²/m is 0.31 eV, as a mean over polarisations (0.36 across c and 0.21 along c). Several states lie at each end, and the Kane energy is summed over those at one end. The first transition at that point whose mean Kane energy is 1 eV or more lies 1.16 eV higher. But absorption is strong just above that gap, so the transition across the least direct gap doesn't describe the edge.", "Up to 16 eV, the mean ε₂, smoothed by 0.1 eV, has 5 peaks, of which the lowest in energy and the most prominent are 0.93 at 8.8 eV, 5.4 at 10.1 eV, 2.2 at 12.4 eV and 1.8 at 15.5 eV."]}, "run_times": {"this_property": ["HSE06 single point with band energies (8 atoms, 50 k-points, bands at 5 k-points): 11 s on 16 vCPUs (AMD EPYC).", "r²SCAN single point with independent-particle optics (8 atoms, 162 k-points, 81-point k-mesh for the optics, 67 bands, k·p interpolation between the k-points): 28 s on 4 vCPUs (AMD EPYC).", "r²SCAN single point with independent-particle optics (8 atoms, 162 k-points, 1 k-point for the optics, 24 empty bands): 5 s on 4 vCPUs (AMD EPYC).", "Together these used 5.1 vCPU-minutes."]}}